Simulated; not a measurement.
{"formula": "NaTlPu2Cl8", "space_group": "P2/m", "property": "refractive index and optical absorption", "method": {"name": "r²SCAN+rVV10 by independent particles, moved to HSE06's gap, without excitons, local fields, phonons or spin–orbit coupling", "program": "dft", "known_error": "We have no test on magnets, and in our tests on 54 other crystals with direct gaps over 1.2 eV, it missed the refractive index measured below the gap by 3% on average."}, "notes": ["Spin–orbit coupling, which is left out, splits a partly filled f shell, and may change the gap and this spectrum markedly.", "The onsets share the error of HSE06's gap. We have no test on such magnets, and in our tests on four magnetic dioxides of actinides HSE06 missed the measured gap by 0.3 eV on average.", "Coordinates of k are in the reciprocal axes of the conventional cell.", "The remaining notes are on the crystal's structure and ground state.", "A partly filled 5f shell has several states in r²SCAN, and a calculation can end in one that is up to 0.1 eV per atom above the lowest, with another gap and another ranking of the magnetic orders.", "r²SCAN puts the filled 5f levels of plutonium too high and the empty ones too low, so the real gap may be much wider than r²SCAN's, as it was by 1.5 to 2 eV in our tests of three dioxides.", "With spin–orbit coupling a gap in r²SCAN+rVV10 is usually too narrow, so it needn't be nearer the real one than the gap without.", "r²SCAN+rVV10 can choose the wrong magnetic order, or give one to a crystal that really has none."], "caution": "Some of these results are doubtful; see the notes after them.", "structure": {"cell": {"a": 6.652, "b": 8.649, "c": 6.32, "beta": 93.87}, "sites": [["Na", "1a", 0, 0, 0], ["Tl", "1b", 0, 0.5, 0], ["Pu", "2l", 0.5, 0.244, 0.5], ["Cl", "2m", 0.2716, 0, 0.6379], ["Cl", "2n", 0.2736, 0.5, 0.6085], ["Cl", "4o", 0.2675, 0.2251, 0.1417]], "relaxed_in": "r²SCAN+rVV10", "starting_structure": "a calculated one from the Alexandria database"}, "values": {"refractive_index_at_long_wavelengths": 1.73, "electronic_permittivity": 3.0, "refractive_index_at_589_nm": 1.76, "refractive_index_at_589_nm_by_polarisation": {"at 40° from a": 1.71, "along b": 1.78, "at 44° from c": 1.78}, "birefringence_at_long_wavelengths": 0.072, "birefringence_at_589_nm": 0.078, "abbe_number": 41, "onset_of_direct_absorption_at_1_per_μm_eV": 4.69, "onset_above_band_gap_eV": 1.32, "onset_of_direct_absorption_at_10_per_μm_eV": 5.89, "direct_absorption_at_589_nm_per_μm": 0, "efficiency_of_an_ideal_solar_cell_0.5_μm_thick_by_direct_absorption_percent": 0.2}, "ground_state": {"method": "r²SCAN+rVV10", "program": "dft", "energy_above_hull_meV_per_atom": 92, "magnetic_order": "antiferromagnetic"}, "notes_on_the_results": {"notes": ["Every transition is moved up by 2.31 eV, which makes the least direct gap 3.41 eV, as in HSE06. The band gap in HSE06 is 3.38 eV, and without phonons nothing is absorbed between the two.", "The transition across r²SCAN+rVV10's least direct gap, at the zone-boundary point k = (0.5, 0, 0), is forbidden or nearly so: its Kane energy 2|p|²/m is under 0.01 eV. No transition at that point up to 3.0 eV higher has a mean Kane energy of 1 eV.", "Direct absorption that is under 1 per μm, but can still matter in a thick piece, begins at the least direct gap of 3.41 eV.", "Some polarisation reaches 1 per μm at 3.65 eV, and each has done so by 4.74 eV. But they don't all reach it at once until 5.68 eV.", "Up to 10 eV, the mean ε₂, smoothed by 0.1 eV, has peaks of 2.6 at 6.5 eV, 4.3 at 8.9 eV and 3.9 at 9.7 eV.", "The shift exceeds the gap that it corrects, so the strength of the absorption near the edge is uncertain. Where that absorption is strong, the index is uncertain too, even at long wavelengths. In a magnet one shift for all transitions is crude, and those within an ion's own shell, which colour many such crystals, are missing. With Tl and Pu, spin–orbit coupling could lower the edge by anything from almost nothing to about 1.2 eV, and no value from this spectrum is corrected for that. If p, d or f levels of Tl and Pu form a band edge, spin–orbit coupling mixes them, which can brighten a weak or forbidden transition, though not one that parity forbids, and can shrink the spread between polarisations. r²SCAN+rVV10 misplaces the f levels of Pu, so the transitions from or to them are unreliable.", "The remaining notes are on the crystal's structure and ground state.", "The ground state's moments on plutonium are the spins alone, without the orbital moments that spin–orbit coupling brings. The real moments on plutonium, and their order, may be quite different, or they may vanish."]}, "run_times": {"this_property": ["HSE06 single point with band energies, 2 runs (12 atoms, 24 k-points, bands at 6 k-points, spin-polarised): 3.8 to 5.5 min each on 16 vCPUs.", "PBEsol+U single point, 2 runs (12 atoms, 8 k-points, spin-polarised): 18 to 27 s each on 4 vCPUs (Intel Xeon).", "PBEsol+U search for the lowest filling of the orbitals (12 atoms, 8 k-points, spin-polarised, light settings): 37 s on 4 vCPUs (Intel Xeon).", "r²SCAN+rVV10 single point with independent-particle optics, 2 runs (12 atoms, 108 k-points, spin-polarised): 1.7 min (1 k-point for the optics, 44 empty bands) and 17 min (88 empty bands, k·p interpolation between the k-points) on 16 vCPUs (Intel Xeon).", "Together these used 7.4 vCPU-hours."]}}